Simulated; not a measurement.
{"formula": "Ba2PtAmO6", "space_group": "C2/m", "property": "magnetic ordering temperature, exchange couplings and magnons", "method": {"name": "r²SCAN linear response, with a classical Monte Carlo", "program": "The DFT code and UppASD 6.0.2", "known_error": "Our tests had too few crystals with such spins to give its error."}, "notes": ["These values belong to the calculated collinear order, which may well not be the real one, and another order would have others.", "The spins are turned slightly, with all the electrons free to relax, and the energy is mapped on E = −Σ J e·e over pairs of unit vectors, so a positive J favours parallel spins.", "The response is on a k-mesh of 108 points, with 212 empty bands and a smearing of 0.05 eV.", "The Curie–Weiss temperature is much rougher than an ordering temperature, and can have the wrong sign where couplings compete.", "With the same couplings, quantum spins S would have mean-field and Curie–Weiss temperatures (S + 1)/S times as large as these classical ones.", "An element's sites are numbered as they come in the structure.", "The remaining notes are on the crystal's structure and ground state.", "Nearly all the compounds of Am from which the hull is built are copies of like elements' compounds, so a missing competing phase is likelier than usual.", "A partly filled 5f shell has several states in r²SCAN, and a calculation can end in one that is up to 0.1 eV per atom above the lowest, with another gap and another ranking of the magnetic orders. An order of the 5f electrons can distort a crystal far more here than it really does: in our tests it strained a cubic one by 3.5%. In our tests against measurement, r²SCAN bound trivalent americium too weakly, by about 0.8 eV for each Am atom, and tetravalent by 0.4. So it can make americium divalent where it really isn't.", "The ground state's moments on americium are the spins alone, without the orbital moments that spin–orbit coupling brings. In trivalent americium, the usual kind, the orbital moment cancels the spin, so americium may really have no moment.", "r²SCAN puts the filled 5f levels of americium too high and the empty ones too low, so the real gap may be much wider than r²SCAN's, as it was by 1.5 to 2 eV in our tests of three dioxides.", "r²SCAN can choose the wrong magnetic order, or give one to a crystal that really has none."], "caution": "Some of these results are doubtful; see the notes after them.", "values": {"curie_temperature_K": null}, "structure": {"cell": {"a": 10.293, "b": 5.944, "c": 10.295, "beta": 109.57}, "sites": [["Ba", "4i", 0.1238, 0, 0.3744], ["Ba", "4i", 0.3741, 0, 0.1258], ["Pt", "4i", 0.25, 0, 0.7499], ["Am", "2a", 0, 0, 0], ["Am", "2d", 0, 0.5, 0.5], ["O", "4i", 0.142, 0, 0.8838], ["O", "4i", 0.3591, 0, 0.6215], ["O", "8j", 0.1222, 0.2405, 0.636], ["O", "8j", 0.1267, 0.2581, 0.1376]], "relaxed_in": "r²SCAN", "starting_structure": "a guess, made by putting other elements into another crystal's structure, with its cell estimated from like compounds, by learned potentials and a fit to DFT's volumes"}, "ground_state": {"method": "r²SCAN", "program": "dft", "energy_above_hull_meV_per_atom": 0, "magnetic_order": "ferrimagnetic"}, "notes_on_the_results": {"notes": ["Because of the f moments of Am, none of the figures below is given as a value.", "In this calculation it is an insulator. Its spins are Am2 4.98 and Am1 4.97 μB, with what they induce around them. Spin–orbit coupling is left out, and the functional describes the f moments of Am badly, so what follows may be far from the truth.", "The chief couplings in meV, each with the first atom's number of such neighbours and how their spins lie: Am2–Am1 +0.83 (2 at 5.94 Å, opposed), +0.44 (4 at 5.94 Å, opposed), +6.26 (2 at 8.40 Å, opposed), +4.33 (4 at 8.40 Å, opposed); Am2–Am2 +0.71 (6 at 5.94 Å, parallel); Am1–Am1 −1.09 (2 at 5.94 Å, parallel), +0.72 (4 at 5.94 Å, parallel).", "All of one atom's couplings add up to: Am2 −26.2, Am1 −29.8 meV. In such a sum each counts as positive where it favours this order. The model fades them out between 7 and 14 Å, and each sum is of the faded ones, though the chief couplings are given whole. In the model, parallel spins lie 30 meV per spin below this order, with the structure held.", "Cooled in UppASD, the model ends in another collinear order, 30 meV per spin below this order. In that state the Am2–Am1 pairs at 5.94 Å that are opposed in this order have a mean cosine of +1.00, and the Am2–Am1 pairs at 8.40 Å that are opposed in this order have a mean cosine of +1.00.", "In a classical Monte Carlo (UppASD) the cooled state orders at 105 K, against 127 K in mean field. That state isn't the collinear order that was calculated. Couplings from small turns may not hold so far from the calculated order, so they suggest only that turning some spins would lower it. The Curie–Weiss temperature is +127 K for these classical spins.", "In our tests this response put near neighbours' couplings up to about 4 meV too far in favour of the order that it started from. With couplings as weak as these, that can decide whether the order is stable, and raise its temperature and its magnons' energies and speeds.", "The remaining notes are on the crystal's structure and ground state.", "The crystal's relaxation began in space group Fm-3m with 10 atoms in the primitive cell, and didn't keep that symmetry.", "Its opposed Am moments are equal, as in an antiferromagnet, and it counts as ferrimagnetic only because no symmetry relates their sites.", "Against the structure on which the magnetic orders were first compared, the lowest one's relaxation shifts atoms by up to 0.17 Å."]}, "run_times": {"this_property": ["r²SCAN single point (20 atoms, 64 k-points, spin-polarised, light settings): 1.8 min on 16 vCPUs (Intel Xeon).", "r²SCAN single point with exchange couplings (20 atoms, 108 k-points, spin-polarised): 15 min on 16 vCPUs (Intel Xeon).", "UppASD, classical Heisenberg Monte Carlo temperature scan with the model's ground state (2 spins and 78 couplings per cell, supercells of some thousands of spins): 25 s on 16 vCPUs (AMD EPYC).", "Together these used 4.5 vCPU-hours."]}}